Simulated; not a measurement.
{"formula": "BaAs2O6", "space_group": "C2/c", "property": "point defect", "of": {"defect": "K on Ba's site"}, "method": {"name": "HSE06 supercell at one k-point, with the atoms held where r²SCAN left them after a search in PBEsol, and corrected for its size", "program": "VASP 6.6.1, with our DFT code for the band gap and the permittivities, and pydefect 0.10.1 for the correction", "known_error": "Only two deep acceptors' levels were checked, which were 0.06 and 0.13 eV deeper than measured; it binds localised holes less deeply than our study in r²SCAN, by up to 2 eV in the widest gaps."}, "notes": ["Charges from +1 to −1 were calculated, in a supercell of 72 atoms whose images lie 9.8 Å apart. There, at one mean-value k-point, away from Γ, VASP relaxed ten defect structures with PBEsol, and then, with r²SCAN, the best at each charge that the defect held. A relaxation stops, often at its first step in the second functional, once it is predicted to gain under 4 meV more in the first or 8 meV in the second, and that gain is counted. One that runs out of steps may have up to 50 meV left. The size correction (after Kumagai and Oba) uses a static permittivity of 9.1 to 10.0 by axis.", "Only the nearest neighbours are listed, so longer bonds may be left out.", "The remaining notes are on the crystal's structure and ground state.", "A real form can lie above another if it is made at high pressure or temperature. DFT can also misrank two forms, as r²SCAN puts rutile above anatase, and hcp Co above bcc.", "The gap in r²SCAN is typically 20 to 30% too narrow, by our tests."], "caution": "Some of these results are doubtful; see the notes after them.", "structure": {"cell": {"a": 7.358, "b": 17.848, "c": 4.991, "beta": 128.47}, "sites": [["Ba", "4e", 0, 0.1442, 0.25], ["As", "4e", 0, 0.5344, 0.25], ["As", "4e", 0, 0.6878, 0.25], ["O", "8f", 0.1443, 0.2678, 0.6459], ["O", "8f", 0.1776, 0.4695, 0.6059], ["O", "8f", 0.1834, 0.3844, 0.0374]], "relaxed_in": "r²SCAN", "starting_structure": "a calculated one from the Materials Project"}, "values": {"host_band_gap_eV": 5.0, "stable_charges": [0, -1], "further_charges_may_be_stable": true, "transition_levels": [{"charges": "0/-1", "above_valence_band_eV": 0.83, "below_conduction_band_eV": 4.17}]}, "ground_state": {"method": "r²SCAN", "program": "our DFT code", "energy_above_hull_meV_per_atom": 10, "magnetic_order": "none"}, "notes_on_the_results": {"notes": ["VASP then ran HSE06 on two of the defect's structures and on the perfect cell, with the atoms held. Those are the states that were stable in r²SCAN or might become so, and the hybrid hasn't tested any other charge. The valence-band top is the perfect cell's highest level, moved by r²SCAN's step from its k-point to the true top, and the gap of 5.0 eV is HSE06's by our DFT code.", "As the Fermi level rises through the gap, the defect's charge goes from 0 to −1. (0/−1) lies 0.83 eV above the valence-band top and 4.17 eV below the conduction-band bottom. No positive state was found to be stable in the gap (but no starting structure put a second hole into the first one's distortion).", "Counting from the valence-band top, the study from r²SCAN's energies, in the same gap, has (0/−1) at 1.39 eV. That study's energy at a charge of 0 isn't plain r²SCAN's, whose self-interaction tends to spread a carrier. The trapped hole's energy is taken from its orbital, as calculated in the same structure without that carrier.", "At a charge of −1, it has 8 O at 2.76 to 2.89 Å, where Ba had 8 O at 2.70 to 2.85 Å. At a charge of 0, with one unpaired electron and 90% of the atoms' spin on two O, it has 8 O at 2.74 to 2.94 Å, where Ba had 8 O at 2.70 to 2.85 Å.", "With self-interaction taken out, the study in r²SCAN traps a hole 1.39 eV from the valence-band top, at a charge of 0. Methods can differ by half an eV or more on such a carrier, even on one structure.", "HSE06 often makes so wide a gap too narrow, by a few tenths of an eV or, in the widest, by over 2 eV, so levels may lie further from one edge or both than is given, and one just inside the true gap may be missed.", "The remaining notes are on the crystal's structure and ground state.", "The crystal lies 10 meV per atom above another structure of this formula, one built by analogy with a form of SrAs₂O₆, in space group P6_3/mcm."]}, "run_times": {"this_property": ["Our DFT code, r²SCAN single point (18 atoms, 36 k-points): 9 s on 4 vCPUs (AMD EPYC).", "Our DFT code, HSE06 single point (18 atoms, 24 k-points): 38 s on 16 vCPUs (AMD EPYC).", "Our DFT code, r²SCAN single point with band energies (18 atoms, 72 k-points, bands at 4 k-points): 16 s on 4 vCPUs (AMD EPYC).", "Our DFT code, r²SCAN DFPT Γ-point phonons, permittivity and Born charges with their ground state (18 atoms, 36 k-points, further k-points of its own for the field's response): 40 s on 16 vCPUs (AMD EPYC).", "pydefect, finite-size charge corrections, 20 runs: 2 to 3 s each on 4 vCPUs, summing to 44 s.", "Its runs, timed or not, include those on the perfect crystal, and the semilocal search for the defect's structures."]}}